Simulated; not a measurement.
{"formula": "InAlAs2", "space_group": "I-42d", "property": "point defect", "of": {"defect": "Ho on In's site"}, "method": {"name": "HSE06 supercell at one k-point, with the atoms held where r²SCAN+rVV10 left them after a search in PBEsol, and corrected for its size, with the 4f electrons of Ho held in the core, as many as Ho³⁺ has", "program": "VASP 6.6.1, with our DFT code for the band gap and the permittivities, and pydefect 0.10.1 for the correction", "known_error": "This sort of defect wasn't checked systematically, but donors' levels deeper than 0.1 eV were 0.3 eV from measured ones on average, and anion vacancies' 0.5 eV; any level at which the 4f shell of Ho gains or loses an electron is missing, and so is any charge that needs one."}, "notes": ["Charges from +2 to −4 were calculated, in a supercell of 48 atoms whose images lie 11.0 Å apart. There, at one mean-value k-point, away from Γ, VASP relaxed 25 defect structures with PBEsol, and then, with r²SCAN+rVV10, the best at each charge that the defect held. A relaxation stops, often at its first step in the second functional, once it is predicted to gain under 4 meV more in the first or 8 meV in the second, and that gain is counted. One that runs out of steps may have up to 50 meV left. The size correction (after Kumagai and Oba) uses a static permittivity of 12.2 to 12.3 by axis.", "VASP then ran HSE06 on one of the defect's structures and on the perfect cell, with the atoms held. Those are the states that were stable in r²SCAN or might become so, and the hybrid hasn't tested any other charge. The valence-band top is the perfect cell's highest level, moved by r²SCAN's step from its k-point to the true top, and the gap of 1.6 eV is HSE06's by our DFT code.", "The 4f electrons of Ho are held in the core, so any band edge, level or trapping that they would bring is left out.", "An electron that might trap itself beside it wasn't sought. Only the nearest neighbours are listed, so longer bonds may be left out.", "The remaining notes are on the crystal's structure and ground state.", "The gap in r²SCAN+rVV10 is typically 20 to 30% too narrow, by our tests."], "values": {"host_band_gap_eV": 1.64, "stable_charges": [0], "transition_levels": []}, "structure": {"cell": {"a": 5.871, "c": 11.689}, "sites": [["In", "4a", 0, 0, 0], ["Al", "4b", 0, 0, 0.5], ["As", "8d", 0.2761, 0.25, 0.125]], "relaxed_in": "r²SCAN+rVV10", "starting_structure": "a calculated one from the Alexandria database"}, "ground_state": {"method": "r²SCAN+rVV10", "program": "our DFT code", "energy_above_hull_meV_per_atom": 0, "magnetic_order": "none"}, "notes_on_the_results": {"notes": ["The defect is neutral at every Fermi level, with no level found in the gap. No positive state was found to be stable in the gap. No negative state was found to be stable in the gap.", "Counting from the valence-band top, the study from r²SCAN+rVV10's energies, in the same gap, has no level in the gap.", "At a charge of 0, it has 4 As at 2.74 Å, where In had 4 As at 2.63 Å.", "The remaining notes are on the crystal's structure and ground state.", "An estimate puts this formula's other structure higher. It rests on a stored DFT result in our DFT code's r²SCAN, shifted by a fit to the scale of our DFT code's r²SCAN+rVV10. Only the shift depends on a structure that a learned potential relaxed."]}, "run_times": {"this_property": ["Our DFT code, r²SCAN single point, 2 runs (8 atoms): 7 s (75 k-points) and 9 s (200 k-points) on 4 vCPUs (AMD EPYC).", "Our DFT code, r²SCAN single point with band energies, 3 runs (8 atoms): from 5 s (5×5×5 k-mesh, bands at 4 k-points) to 12 s (75 k-points, bands at 49 k-points) on 4 vCPUs (AMD EPYC), summing to 26 s.", "Our DFT code, HSE06 single point with band energies (8 atoms, 75 k-points, bands at 3 k-points): 39 s on 16 vCPUs (AMD EPYC).", "Our DFT code, r²SCAN DFPT Γ-point phonons, permittivity and Born charges with their ground state (8 atoms, 147 k-points, 8×8×8 k-mesh for the density and further k-points of its own for the field's response): 49 s on 16 vCPUs (AMD EPYC).", "pydefect, finite-size charge corrections, 27 runs: 1 to 3 s each on 4 vCPUs, summing to 56 s.", "Its runs, timed or not, include those on the perfect crystal, and the semilocal search for the defect's structures."]}}